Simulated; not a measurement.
{"formula": "Sr4GeTe5", "space_group": "I4", "property": "band gap", "method": {"name": "HSE06, without phonons or spin–orbit coupling, but for the values that name the coupling", "program": "dft", "known_error": "In our tests on 150 semiconductors to which it gave 1 to 4 eV, HSE06 missed the measured gap by 0.3 eV on average, and was up to about 1 eV too narrow in ionic ones."}, "notes": ["HSE06's band edges were sought on its k-mesh, at points where the ground state's bands lie at or near their edges, and where its own levels pointed to a narrower gap. So a place that symmetry doesn't fix is usually taken from those bands, and is only rough.", "The change that spin–orbit coupling makes to the gap is from HSE06 made self-consistent with it.", "In our tests on 16 gaps under 4 eV, HSE06 with the coupling was 0.2 eV narrower than measured on average, and it can be 1 eV narrower in an ionic crystal.", "Coordinates of k are in the reciprocal axes of the conventional cell."], "structure": {"cell": {"a": 10.361, "c": 6.616}, "sites": [["Sr", "8c", 0.0971, 0.301, 0], ["Ge", "2a", 0, 0, 0.4568], ["Te", "2a", 0, 0, 0.0395], ["Te", "8c", 0.0957, 0.2864, 0.4991]], "relaxed_in": "r²SCAN+rVV10", "starting_structure": "a calculated one from the Alexandria database"}, "values": {"band_gap_eV": 2.52, "gap_type": "indirect", "valence_top_at": "near k = (0.23, 0.1, 0)", "conduction_bottom_at": "zone-boundary point k = (0.5, 0.5, 0)", "least_direct_gap_eV": 2.75, "least_direct_gap_at": "zone-boundary point k = (0.5, 0.5, 0)", "band_gap_with_spin_orbit_eV": 2.29, "least_direct_gap_with_spin_orbit_eV": 2.65}, "ground_state": {"method": "r²SCAN+rVV10", "program": "dft", "energy_above_hull_meV_per_atom": 57, "band_gap_eV": 2.17, "band_gap_with_spin_orbit_eV": 1.96, "magnetic_order": "none"}, "notes_on_the_results": {"notes": ["At their nearest, the two edges' k-points lie 0.29 Å⁻¹ apart."]}, "run_times": {"this_property": ["HSE06 single point with band energies, 2 runs (10 atoms): 34 s (3×3×3 k-mesh, bands at 3 k-points) and 60 s (45 k-points, bands at 6 k-points) on 16 vCPUs (AMD EPYC).", "HSE06+SOC single point with band energies (10 atoms, 3×3×3 k-mesh, bands at 3 k-points): 2.8 min on 32 vCPUs (AMD EPYC).", "Together these used 1.9 vCPU-hours."]}}